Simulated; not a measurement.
{"formula": "LaGdCu2O4", "space_group": "P-3m1", "property": "relaxed structure and formation energy", "method": {"name": "r²SCAN", "program": "dft", "known_error": "On oxides and halides in our tests, it missed measured formation enthalpies by 0.07 eV per atom and volumes by 1% on average. Its competing phases and elements may have used any of our builds. Put on one zero, their energies agreed within 0.13 meV per atom in nine of ten, but about one magnetic run in fifty ended in another state."}, "notes": ["A learned potential took the relaxation's first steps, and DFT finished it. No distortion of lower symmetry was looked for, except any that an order of spins or orbitals brings, so the crystal may be unstable against one.", "The hull is built from a list of measured and predicted phases of these elements, in the same method. Most of those were relaxed by a learned potential and then loosely by DFT, which in a few left the potential's cell as it was.", "In our tests the cohesive energies of 22 transition metals missed by 0.4 eV per atom on average, and a compound carries its elements' errors in proportion.", "A label such as O1 counts that element's sites, in the structure's order.", "Our list of phases has no other structure of this formula, so none was compared.", "r²SCAN binds monovalent Cu in oxides too weakly against divalent Cu and the metal, by about 0.1 eV for each Cu atom in our test against measurement. So it makes Cu₂O unstable against CuO and Cu, though the real one is stable.", "Its gap is called direct or indirect in the zone of the magnetic cell, which is 4 times as large as the crystal's primitive cell and folds its bands.", "The gap in r²SCAN is typically 20 to 30% too narrow, by our tests.", "r²SCAN can choose the wrong magnetic order, or give one to a crystal that really has none."], "values": {"formation_energy_eV_per_atom": -2.477, "energy_above_hull_meV_per_atom": 39, "cohesive_energy_eV_per_atom": 5.87, "band_gap_eV": 2.8, "gap_is_direct": false, "least_direct_gap_eV": 2.84, "density_g_per_cm3": 5.93, "volume_Å3_per_atom": 17.06, "magnetic_order": "antiferromagnetic", "kind_of_order_is_decided_in_this_method": true, "net_moment_μB_per_formula_unit": 0.0, "dimensions_of_bonding": 3, "is_polar": false, "nearest_neighbours_Å": {"Cu–O": 1.8, "Gd–O": 2.36, "La–O": 2.41}, "neighbours": {"La": "6 O at 2.41 Å [LaO₆ octahedron, angles 79 to 101°]", "Gd": "6 O at 2.36 Å", "Cu": "2 O at 1.80 Å (180° apart)", "O1": "1 Cu at 1.80 Å and 3 La at 2.41 Å", "O2": "1 Cu at 1.80 Å and 3 Gd at 2.36 Å"}, "shortest_distances_of_other_pairs_Å": {"Gd–Cu": 3.51, "La–Cu": 3.6, "La–La": 3.73, "Gd–Gd": 3.73, "Cu–Cu": 3.73}, "lowest_mixture_of_other_formulas": [{"formula": "La2CuO4", "space_group": "I4/mmm", "share_of_atoms": 0.438, "formation_energy_eV_per_atom": -2.874, "structure_is_from": "the Materials Project"}, {"formula": "Gd2O3", "space_group": "Ia-3", "share_of_atoms": 0.312, "formation_energy_eV_per_atom": -3.722, "structure_is_from": "the Materials Project"}, {"formula": "CuO", "space_group": "C2/c", "share_of_atoms": 0.125, "formation_energy_eV_per_atom": -0.771, "structure_is_from": "the Materials Project"}, {"formula": "Cu", "share_of_atoms": 0.125}], "energy_above_that_mixture_meV_per_atom": 39}, "structure": {"cell": {"a": 3.735, "c": 11.3}, "sites": [["La", "1a", 0, 0, 0], ["Gd", "1b", 0, 0, 0.5], ["Cu", "2d", "1/3", "2/3", 0.2553], ["O", "2d", "1/3", "2/3", 0.0961], ["O", "2d", "1/3", "2/3", 0.4143]], "relaxed_in": "r²SCAN", "before_relaxation": {"source": "a calculated one from the Open Quantum Materials Database", "space_group": "P-3m1", "cell": {"a": 3.675, "c": 11.413}, "sites": [["La", "1a", 0, 0, 0], ["Gd", "1b", 0, 0, 0.5], ["Cu", "2d", "1/3", "2/3", 0.2555], ["O", "2d", "1/3", "2/3", 0.0972], ["O", "2d", "1/3", "2/3", 0.4137]]}}, "notes_on_the_results": {"notes": ["Through its 6 O, La shares edges with 6 La. Through its 6 O, Gd shares edges with 6 Gd. That count leaves out Cu.", "The formation energy is relative to double hcp La, ferromagnetic hcp Gd, fcc Cu and O₂ molecules."]}, "run_times": {"relaxation_and_ground_state": ["The learned potential PET-OMat, first guess at the structure, which DFT may not use (8 atoms): 8 s on 4 vCPUs (AMD EPYC).", "r²SCAN single point, 9 runs (spin-polarised): from 6 s (8 atoms, 72 k-points) to 51 s (8 atoms, 576 k-points) on 4 vCPUs, summing to 3.0 min.", "r²SCAN single point, 5 runs (spin-polarised): from 22 s (32 atoms, 24 k-points, light settings) to 1.7 min (32 atoms, 144 k-points) on 16 vCPUs (Intel Xeon), summing to 3.9 min.", "r²SCAN relaxation (8 atoms, 72 k-points, spin-polarised, 6 steps): 22 s on 4 vCPUs (Intel Xeon).", "r²SCAN single point with band energies, 3 runs (32 atoms, 144 k-points, spin-polarised): from 74 s (bands at 8 k-points) to 2.3 min (bands at 53 k-points) on 16 vCPUs (Intel Xeon), summing to 5.8 min.", "Together these used 2.8 vCPU-hours."]}}